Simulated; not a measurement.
{"material": "amorphous Si₇₄Zr₂₁B₅ oxynitride with 19% N", "family": "silicate glasses and oxynitrides", "design": {"base": "Si", "second": "B", "second_percent": 5, "third": "Zr", "third_percent": 21, "fourth": null, "fourth_percent": 0, "nitrogen": 19}, "nominal_atomic_percent": {"B": 1.78, "N": 12.22, "O": 52.11, "Si": 26.39, "Zr": 7.49}, "method": "One cell of this glass, which learned potentials quenched from the melt and DFT then relaxed. One cell's values scatter about the glass's. Springs kept the hot anions from pairing. So fast a quench leaves more disorder than a real glass has, and the composition may really crystallise or unmix. VASP then calculated the cells in r²SCAN+rVV10 at one k-point, without spin. A cell counts as relaxed if no force is over 0.15 eV/Å. A learned potential proposes how the ions follow a strain or a field, and directions in which it slides are pinned. That can leave one cell's modulus a fifth too high. The moduli are Voigt's averages, an upper bound. Neighbours are counted within 1.32 times the cation's usual distance to its three nearest anions, and their means are over the cations. The mean bond length averages each kind of bond's median. The formation energy is from the elements' crystals and molecules, whose runs had their own cutoff and k-meshes, with no correction. The electrons' responses are plain r²SCAN's. The spectrum is of independent electrons on a finer mesh, with the empty bands raised by HSE06's shift. Tauc's line is fitted where α is 30,000 to 200,000 per cm, and no gap is given where it ends well below the cells' lowest transitions. The index is at 633 nm, from ε∞ in a finite field, with that spectrum's dispersion.", "check_against_measurements": {"summary": "Against measurements on dense films and bulk glasses of oxides and oxynitrides, this method's mean error, and its root-mean-square error in a change, were: density 1% low and 5% (45 cases); Young's modulus 18% low and 21% (29 cases); index 1% high and 3% (34 cases); dielectric constant κ 3% low and 37% (76 cases); Tauc gap 13% low and 23% (31 cases, and 1 with no value). Over amorphous materials of all sorts, they were 1% high and 2% for 50 bond lengths, and 1% high and 13% for 53 coordination numbers. No formation energy or thermal conductivity was compared.", "properties": {"density": {"bar": "met", "least_change_taken_as_resolved": "12%"}, "Young's modulus": {"bar": "missed, with an error in a change of 21% (23% among films), against a bar of 11% and 64% for predicting no change", "least_change_taken_as_resolved": "26%"}, "refractive index": {"bar": "missed, with an error in a change of 4.1% among films, against a bar of 3.5% and 19% for predicting no change", "least_change_taken_as_resolved": "7%"}, "dielectric constant κ": {"bar": "missed, with an error in a change of 37% (45% among films), against a bar of 15% and 90% for predicting no change", "least_change_taken_as_resolved": "57%"}, "Tauc gap": {"bar": "missed, with an error in a change of 23%, against a bar of 9% and 39% for predicting no change", "least_change_taken_as_resolved": "26%"}, "mean bond length": {"bar": "missed, with an error in a change of 2.7% among films, against a bar of 2% and 22% for predicting no change", "least_change_taken_as_resolved": "4%"}, "mean coordination number": {"bar": "missed, with an error in a change of 13% (15% among films), against a bar of 10% and 69% for predicting no change", "least_change_taken_as_resolved": "17%"}}}, "atoms_in_the_cell": {"B": 2, "N": 12, "O": 53, "Si": 27, "Zr": 7}, "density_g_per_cm3": 3.089, "youngs_modulus_gpa": 111.597, "mean_coordination": 4.222, "mean_bond_length_angstrom": 1.755, "formation_energy_ev_per_atom": -2.643, "bulk_modulus_gpa": 76.516, "shear_modulus_gpa": 44.393, "failures": [], "structure_from_the_learned_potential": {"cubic_cell_side_angstrom": 10.952, "positions_angstrom": {"B": [[0.922, 5.245, 8.666], [2.605, 9.315, 8.889]], "N": [[9.0, 0.043, 0.389], [6.864, 3.395, 7.138], [6.128, 0.063, 10.752], [3.902, 10.037, 9.002], [1.79, 6.21, 7.986], [0.742, 9.075, 4.933], [0.643, 1.474, 10.268], [3.761, 10.921, 6.327], [7.885, 7.395, 6.378], [5.996, 4.787, 9.773], [1.683, 9.286, 7.742], [9.183, 3.893, 9.512]], "O": [[2.221, 0.675, 3.99], [10.614, 2.892, 4.615], [2.543, 7.293, 1.302], [0.512, 1.32, 6.824], [7.837, 8.468, 1.162], [8.496, 1.406, 8.904], [3.246, 2.399, 2.141], [10.617, 7.295, 6.846], [6.791, 4.466, 2.212], [1.857, 6.521, 3.739], [10.064, 4.47, 2.746], [9.122, 4.928, 6.348], [3.358, 0.668, 0.081], [2.025, 4.747, 1.726], [4.524, 4.468, 1.091], [8.425, 6.456, 2.547], [6.758, 2.958, 0.305], [0.078, 6.653, 2.025], [8.956, 6.241, 0.097], [4.106, 9.266, 0.701], [1.322, 10.459, 1.723], [6.158, 9.572, 5.784], [7.353, 8.337, 3.818], [8.769, 6.38, 8.524], [2.23, 8.546, 9.969], [9.649, 9.404, 2.986], [4.238, 6.901, 10.235], [0.765, 2.317, 2.467], [5.392, 1.326, 8.106], [8.896, 9.598, 5.482], [6.374, 7.42, 8.827], [9.152, 2.324, 6.505], [0.779, 3.936, 8.339], [10.494, 0.382, 4.724], [6.405, 6.285, 0.756], [3.298, 5.192, 5.703], [4.504, 6.119, 7.775], [2.791, 1.411, 8.554], [3.048, 8.782, 3.73], [2.441, 7.475, 6.075], [6.337, 2.041, 2.903], [7.713, 3.625, 4.54], [4.241, 2.896, 6.424], [5.079, 3.989, 4.19], [9.316, 1.951, 2.225], [7.305, 10.604, 2.665], [4.718, 10.761, 3.729], [6.067, 1.208, 5.582], [2.474, 3.213, 4.476], [8.341, 9.044, 8.582], [9.955, 6.557, 4.538], [0.134, 5.83, 9.633], [2.722, 3.163, 10.624]], "Si": [[1.945, 7.931, 4.514], [7.496, 8.735, 5.373], [7.804, 7.608, 8.107], [10.385, 1.706, 5.666], [7.85, 6.839, 1.095], [3.992, 0.451, 7.95], [8.027, 9.205, 2.604], [10.173, 9.724, 4.491], [3.826, 3.794, 5.158], [9.485, 5.545, 9.712], [2.341, 1.658, 10.118], [3.139, 6.105, 6.974], [9.367, 6.516, 6.069], [1.152, 7.694, 7.324], [1.642, 6.261, 2.14], [9.875, 6.045, 3.0], [3.151, 3.712, 1.128], [6.1, 4.59, 0.65], [5.332, 6.227, 9.214], [4.543, 10.531, 10.567], [10.287, 2.944, 3.032], [8.158, 3.639, 6.099], [2.174, 2.15, 3.326], [6.469, 3.528, 3.45], [5.704, 2.26, 6.759], [3.308, 7.92, 0.052], [5.182, 10.81, 5.264]], "Zr": [[3.158, 10.298, 2.521], [7.318, 1.181, 1.419], [10.773, 0.662, 1.059], [7.266, 3.203, 9.261], [7.906, 10.607, 9.74], [10.417, 2.415, 8.778], [1.714, 10.706, 6.025]]}}, "structure_relaxed_by_dft": {"cubic_cell_side_angstrom": 10.938, "positions_angstrom": {"B": [[0.924, 5.225, 8.66], [2.603, 9.304, 8.883]], "N": [[8.982, 0.05, 0.387], [6.846, 3.41, 7.122], [6.127, 0.074, 10.75], [3.911, 10.016, 8.994], [1.791, 6.184, 7.976], [0.746, 9.073, 4.932], [0.643, 1.457, 10.261], [3.765, 10.903, 6.321], [7.869, 7.375, 6.37], [5.991, 4.791, 9.763], [1.676, 9.279, 7.746], [9.154, 3.876, 9.495]], "O": [[2.221, 0.67, 3.987], [10.605, 2.898, 4.596], [2.553, 7.281, 1.317], [0.51, 1.321, 6.803], [7.823, 8.472, 1.152], [8.48, 1.398, 8.882], [3.243, 2.392, 2.132], [10.603, 7.283, 6.848], [6.804, 4.464, 2.197], [1.85, 6.501, 3.749], [10.055, 4.475, 2.713], [9.124, 4.914, 6.344], [3.355, 0.661, 0.081], [2.01, 4.737, 1.722], [4.516, 4.47, 1.094], [8.409, 6.465, 2.545], [6.734, 2.955, 0.296], [0.08, 6.67, 2.022], [8.934, 6.224, 0.1], [4.114, 9.246, 0.697], [1.331, 10.436, 1.742], [6.152, 9.554, 5.79], [7.337, 8.324, 3.81], [8.759, 6.363, 8.511], [2.224, 8.536, 9.968], [9.646, 9.381, 2.975], [4.226, 6.886, 10.215], [0.761, 2.304, 2.451], [5.387, 1.337, 8.1], [8.886, 9.58, 5.472], [6.374, 7.43, 8.83], [9.13, 2.317, 6.48], [0.773, 3.909, 8.336], [10.46, 0.388, 4.698], [6.382, 6.294, 0.76], [3.304, 5.204, 5.68], [4.513, 6.12, 7.752], [2.782, 1.398, 8.539], [3.064, 8.756, 3.751], [2.439, 7.475, 6.086], [6.3, 2.046, 2.907], [7.704, 3.631, 4.526], [4.227, 2.892, 6.403], [5.068, 4.004, 4.172], [9.289, 1.949, 2.218], [7.32, 10.608, 2.694], [4.723, 10.747, 3.724], [6.073, 1.203, 5.582], [2.459, 3.219, 4.458], [8.361, 9.029, 8.555], [9.941, 6.551, 4.532], [0.131, 5.815, 9.626], [2.73, 3.158, 10.601]], "Si": [[1.941, 7.916, 4.52], [7.485, 8.716, 5.367], [7.801, 7.594, 8.095], [10.367, 1.708, 5.642], [7.83, 6.84, 1.092], [3.994, 0.445, 7.948], [8.02, 9.196, 2.604], [10.164, 9.712, 4.484], [3.812, 3.798, 5.139], [9.468, 5.525, 9.704], [2.337, 1.651, 10.109], [3.138, 6.1, 6.961], [9.358, 6.504, 6.065], [1.148, 7.683, 7.342], [1.638, 6.252, 2.146], [9.86, 6.047, 2.989], [3.144, 3.709, 1.125], [6.088, 4.596, 0.646], [5.326, 6.233, 9.194], [4.544, 10.513, 10.557], [10.271, 2.948, 3.011], [8.144, 3.64, 6.088], [2.169, 2.141, 3.317], [6.457, 3.539, 3.441], [5.693, 2.267, 6.744], [3.305, 7.904, 0.058], [5.181, 10.793, 5.264]], "Zr": [[3.169, 10.268, 2.525], [7.294, 1.186, 1.436], [10.758, 0.64, 1.071], [7.232, 3.188, 9.25], [7.901, 10.585, 9.726], [10.406, 2.393, 8.761], [1.719, 10.696, 6.029]]}}, "run_times": ["melt and quench on the learned potential PET-MAD-S 1.6 (with VASP's single points, to correct its pressure), 6 runs (98 to 101 atoms): 10,072 to 12,239 s each on 4 vCPUs (AMD EPYC).", "r²SCAN+rVV10 relaxation in VASP, 6 runs (98 to 101 atoms): 242 to 952 s each on 16 vCPUs (AMD EPYC, Intel Xeon).", "r²SCAN response to a field in VASP, 4 runs (98 to 101 atoms): 799 to 1,917 s each on 16 vCPUs (AMD EPYC, Intel Xeon).", "r²SCAN+rVV10 force constants in VASP, 4 runs (98 to 101 atoms): 268 to 687 s each on 16 vCPUs (AMD EPYC).", "r²SCAN+rVV10 elastic constants in VASP, 6 runs (98 to 101 atoms): 547 to 1,282 s each on 16 vCPUs (AMD EPYC, Intel Xeon).", "HSE06 levels in VASP, 4 runs (98 to 101 atoms): 141 to 304 s each on 16 vCPUs (AMD EPYC, Intel Xeon).", "r²SCAN optical spectrum in VASP, 4 runs (98 to 101 atoms): 346 to 1,147 s each on 16 vCPUs (AMD EPYC, Intel Xeon)."]}